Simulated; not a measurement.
{"formula": "SrCoSn3", "space_group": "I4mm", "property": "Mössbauer parameters", "of": {"nucleus": "119Sn"}, "method": {"name": "r²SCAN", "program": "dft", "known_error": "In our tests its isomer shifts missed 27 measured ones by 0.12 mm/s on average, and its splittings were typically a quarter off, and too large for tin(II)."}, "notes": ["The parameters are for atoms at rest. Velocities are for the γ ray of 23.87 keV. The splitting has the sign of eQVzz, for the excited level's tabulated quadrupole moment Q of −132 mb (Stone, IAEA, INDC(NDS)-0833, 2021). A site's number counts its element's sites in the structure's order.", "The isomer shift is against CaSnO₃ or SnO₂, from the density at the nucleus by a straight line that is fitted to the measured shifts of 27 sites. How well it ranks similar crystals hasn't been tested.", "Spin–orbit coupling is left out, which can move the gradients at and beside Sn. In our tests it moved some heavy elements' by next to nothing, and Bi's in Bi₂Se₃ by over half.", "The remaining notes are on the crystal's structure and ground state.", "r²SCAN puts the magnetic metals Cr, Fe and Co too low in energy beside many of their compounds, so one that has been made can seem unstable, most of all where that element is among its competing phases. r²SCAN puts grey tin, the reference for Sn, about 0.1 eV per atom too far below white tin, the metal (against the real difference in Mehl et al., arXiv:2010.07168). So a metal's formation energy can be about 0.1 eV too high for each Sn atom, as our fit to measured intermetallics also finds, with a wide scatter. That changes its energy above the hull only where elemental Sn is a competing phase."], "values": {"sites": {"Sn1": {"isomer_shift_mm_per_s": 2.22, "quadrupole_splitting_mm_per_s": 0.96, "Vzz_1e21_V_per_m2": -11.5, "asymmetry": 0, "Vzz_axis": "along c (towards a neighbouring Co)"}, "Sn2": {"isomer_shift_mm_per_s": 2.11, "quadrupole_splitting_mm_per_s": -2.17, "Vzz_1e21_V_per_m2": 25.0, "asymmetry": 0.54, "Vzz_axis": "at right angles to c"}}, "mean_isomer_shift_mm_per_s": 2.15}, "structure": {"cell": {"a": 4.713, "c": 10.904}, "sites": [["Sr", "2a", 0, 0, 0], ["Co", "2a", 0, 0, 0.3359], ["Sn", "2a", 0, 0, 0.5595], ["Sn", "4b", 0, 0.5, 0.2504]], "relaxed_in": "r²SCAN", "starting_structure": "a calculated one, made by putting other elements into a structure from the Materials Project or the Crystallography Open Database and relaxing it with the learned potential PET-OMat"}, "ground_state": {"method": "r²SCAN", "program": "dft", "energy_above_hull_meV_per_atom": 63, "magnetic_order": "none"}, "notes_on_the_results": {"notes": ["By Löwdin's projections, Sn1's valence shell holds 1.42 s and 2.70 p electrons, of which the p orbital along the axis of Vzz holds 0.93 electrons, and the two across it 0.89 each on average; Sn2's valence shell holds 1.44 s and 2.65 p electrons, of which the p orbital along the axis of Vzz holds 0.71 electrons, and the two across it 0.97 each on average. These counts move charge from anions to cations, so they compare only between sites with like neighbours, and to about 0.03 electron. In our tests such counts followed large changes of a gradient, but not always those of about 10%. In a few test crystals an s electron was worth about +3.6 mm/s of shift, and a p electron −0.4."]}, "run_times": {"this_property": ["r²SCAN single point with electric field gradients (5 atoms, 3,888 k-points): 16 s on 16 vCPUs (AMD EPYC).", "r²SCAN single point with electric field gradients (5 atoms, 1,600 k-points): 30 s on 4 vCPUs (AMD EPYC).", "r²SCAN single point (5 atoms, 864 k-points): 23 s on 4 vCPUs (AMD EPYC).", "Together these used 7.8 vCPU-minutes."]}}